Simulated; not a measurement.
{"property": "core-level binding energies and their shifts (XPS)", "surface": "α-cristobalite SiO₂(101) with 4.9 single silanols per nm²", "species": "What this step leaves on the surface.", "step": "First ligand exchange, on α-cristobalite SiO₂(101) with 4.9 single silanols per nm²: BCl₃ binds at O–H and loses Cl as HCl", "equation": "O–H* + BCl₃ → O–BCl₂* + HCl", "notation": "A star marks what is bound to the surface.", "molecules": ["BCl₃, boron trichloride", "HCl, hydrogen chloride"], "structure_from": "r²SCAN+rVV10 in our DFT code relaxed it, after a search with a learned potential. In that functional the step's energy is -0.67 eV, where a negative one is downhill. That doesn't show that the step occurs, and the product may have lower forms.", "series": ["Core levels after a step on several surfaces: BCl₃ binds at X–H and loses Cl as HCl, changing the surface", "Core levels after a step on α-cristobalite SiO₂(101) with 4.9 single silanols per nm²: MCl₃ binds at O–H and loses Cl as HCl, changing the central atom M", "Core levels after a step on α-cristobalite SiO₂(101) with 4.9 single silanols per nm²: BL₃ binds at O–H and loses L as HL, changing the ligand L", "Core levels after a step on α-cristobalite SiO₂(101) with 4.9 single silanols per nm²: BCl₃ loses one Cl after another, the first as it arrives from the gas, changing the number of ligands already lost"], "slab": "The slab was cut from the bulk crystal, with two sheets of tetrahedra. Its lowest layers are held at the bulk's places, and their cut bonds are capped with H. Its top was annealed with the learned potential PET-MAD-S 1.6, and r²SCAN+rVV10 then chose among several forms. Here its cell has 64 O, 32 Si, 15 H, B and 2 Cl in all, on 1.63 nm², which makes 0.61 of the added species per nm².", "definition": "A binding energy is the energy that takes one electron out of that atom's core shell, with the other electrons relaxed and the nuclei held, as in the main line of an X-ray photoelectron spectrum (XPS). It counts from the clean face's vacuum level, with the substrate's own lines held where they are on the clean face, as spectra are aligned in practice. A measured spectrum counts from the sample's Fermi level, and so lies several eV lower, so it's the distances between the lines here, the substrate's included, that compare with one. A shift is this line less the other, so that a positive one is a higher binding energy. Its initial-state part is the change in the depth of the shell's Kohn–Sham level without a hole, and its final-state part is the rest, which is negative where the hole is better screened. Satellites, multiplets and vibrations are left out.", "method": "Plane-wave PAW DFT in VASP 6.6.1, in r²SCAN, HSE06 and PBEsol, all on that one structure, with a cutoff of 450 eV, real-space projectors, Gaussian smearing of 0.05 eV, the Γ point, and the Coulomb kernel cut off across the vacuum. The PAW files are O, Si_GW, H, B and Cl_GW. Each energy is the difference of two self-consistent total energies, with and without the hole (ΔSCF). The hole is spherical and has no spin, and the rest of the core is frozen. The runs have no spin. The electron leaves the slab. Our own classical correction turns the thin slab, with a hole in every cell, into a thick solid with one hole. It treats the hole as a charge in a layered dielectric (after Komsa and Pasquarello, Phys. Rev. Lett. 110, 095505, 2013), whose permittivity is the slab's own answer to a field in r²SCAN. With a hole the bands' fillings are held, with few or no empty bands, so VASP's warnings of too few bands and of their order are expected. The energy is minimised until a step gains under 3 meV, or for at most 16 steps (twice, if those still gain over 30), in PBEsol from the ground state's orbitals, and then in each other functional from the last one's. That aims at the state which grows out of the ground state, though where the hole pulls an empty level down, electrons can drift into it. Charges are Bader's, from critic2, and count the hole's own. They're only a rough guide to a shift, since a hole makes its atom's basin swell, and the border between two atoms of one element moves easily. So a species' gain of Bader electrons overstates what the hole draws from the slab, most of all where its atom is bonded to the surface. A bond here is a distance within about 0.4 Å of the sum of two covalent radii.", "scale": "The calculation gives only differences, so each functional is made to match one measured line of each element, which no shift depends on: B 1s at 199.98 eV in BCl3 gas (as given by Beach, 1985); Cl 2p3/2 at 207.39 eV in HCl gas (as given by Beach, 1985); O 1s at 539.9 eV in H2O gas (as given by Ozaki et al., 2016); Si 2p3/2 at 107.1 eV in SiH4 gas (our estimate from the 107.3 eV that Ozaki et al., 2016 give for Si 2p, which we take for the doublet's centre).", "known_errors": "Our lab check was on OH, water and small molecules on oxides, half of them on TiO₂. r²SCAN missed 14 measured shifts between two lines of one element in one sample by 0.30 eV on average, or 11% of their mean size (HSE06 by 0.31 eV and PBEsol by 0.29 eV), and by 1.1 at most, and had the right sign in 14 of the 14 of 0.2 eV or more. It missed 4 distances between lines of unlike elements by 0.34 eV on average, or 0.16% (HSE06 by 0.26 eV and PBEsol by 0.53 eV), and by 0.5 at most. That met our own marks. It had no case like this one, with such a species on this sort of substrate, so these values' errors may be larger. On the molecules by which we chose the PAW files, r²SCAN's shifts differed on average from those of all-electron PySCF, whose whole core relaxes, by 0.10 eV for B (3%; 5 molecules; 0.12 eV in the final-state part alone), 0.09 eV for Cl (3%; 7 molecules; 0.03 eV in the final-state part alone), 0.03 eV for O (2%; 8 molecules; 0.05 eV in the final-state part alone) and 0.18 eV for Si (7%; 6 molecules; 0.11 eV in the final-state part alone). In tests on a few insulators and semiconductors, a line moved by 0.03 eV on average and 0.16 at most with the holes twice as far apart, at the same coverage (21 holes, in PBEsol); by 0.03 eV on average and 0.10 at most with a thicker slab (9 holes, in PBEsol); by 0.01 eV on average and 0.08 at most with a finer k-mesh (15 holes, in PBEsol); by 0.03 eV on average and 0.13 at most with a cutoff of 600 eV and exact projectors (9 holes, in r²SCAN). Between our thin slabs of one compound, the distance of the substrate's own lines from each other varies by up to about 0.4 eV (0.7 in SrTiO₃). No shift of a surface species from a free molecule was checked against measurements, and such a one also has the error of the face's vacuum level. The lines are for this coverage, and include the field of the species in the other cells. In three PBEsol tests outside metals, a quarter of the coverage moved a line by 0.14 to 0.37 eV, or 14 to 27% of the species' change to the vacuum level. A line also depends on its structure: bonds 0.02 Å shorter moved one molecule's Hf 4f by 0.22 eV.", "doubts_on_the_structure": ["Each line's atom is described by its bonds in the structure that was used."], "substrate": {"about": "Its own lines are of a hole on one atom near the clean slab's middle, which is only 4 Å under its outermost atoms, moved by their initial-state shifts to the mean of that element's atoms there.", "binding_energy_eV": {"Si 2p3/2": {"r²SCAN": 108.64, "HSE06": 108.69, "PBEsol": 108.4}, "O 1s": {"r²SCAN": 537.97, "HSE06": 537.95, "PBEsol": 537.94}}, "electronic_permittivity_in_the_slab's_middle_in_r²SCAN": 2.2, "change_of_the_vacuum_level_from_the_clean_face's_in_r²SCAN_eV": 0.1}, "lines": [{"line": "B 1s", "atom": "B1", "which_is": "B in BCl2, bonded to 2 Cl, and to O of the surface", "atoms_like_it_with_itself": 1, "bond_lengths_ang": {"Cl": [1.75, 1.77], "surface O": [1.34]}, "height_over_the_clean_face's_outermost_heavy_atom_ang": 0.9, "binding_energy_eV": {"r²SCAN": 199.26, "HSE06": 199.24, "PBEsol": 199.18}, "shifts": [{"from": "free BCl3's B bonded to 3 Cl", "eV": {"r²SCAN": -0.73, "HSE06": -0.74, "PBEsol": -0.8}, "initial-state_part_in_r²SCAN_eV": -0.27, "final-state_part_in_r²SCAN_eV": -0.46}], "in_r²SCAN": {"bader_charge_without_and_with_the_hole_e": [2.19, 1.21], "species'_gain_of_bader_electrons_with_the_hole": 0.47, "correction_for_the_hole's_images_already_included_eV": 2.16}}, {"line": "Cl 2p3/2", "atom": "Cl2", "which_is": "Cl in BCl2, bonded to B", "atoms_like_it_with_itself": 2, "bond_lengths_ang": {"B": [1.75]}, "height_over_the_clean_face's_outermost_heavy_atom_ang": 1.4, "binding_energy_eV": {"r²SCAN": 205.93, "HSE06": 205.94, "PBEsol": 205.88}, "shifts": [{"from": "free BCl3's Cl bonded to B", "eV": {"r²SCAN": -0.95, "HSE06": -0.95, "PBEsol": -0.99}, "initial-state_part_in_r²SCAN_eV": -0.28, "final-state_part_in_r²SCAN_eV": -0.67}], "in_r²SCAN": {"bader_charge_without_and_with_the_hole_e": [-0.7, 0.06], "species'_gain_of_bader_electrons_with_the_hole": 0.14, "range_of_the_like_atoms'_initial-state_shifts_from_this_one_eV": [0.0, 0.14], "correction_for_the_hole's_images_already_included_eV": 2.19}}, {"line": "O 1s", "atom": "O3", "which_is": "surface O bonded to Si, and to B of the species", "atoms_like_it_with_itself": 1, "bond_lengths_ang": {"Si": [1.64], "species B": [1.34]}, "height_over_the_clean_face's_outermost_heavy_atom_ang": -0.3, "binding_energy_eV": {"r²SCAN": 538.67, "HSE06": 538.65, "PBEsol": 538.64}, "shifts": [{"from": "the substrate's own line", "eV": {"r²SCAN": 0.7, "HSE06": 0.7, "PBEsol": 0.7}, "initial-state_part_in_r²SCAN_eV": 0.7, "final-state_part_in_r²SCAN_eV": 0.0}], "in_r²SCAN": {"bader_charge_without_and_with_the_hole_e": [-1.61, -0.92], "correction_for_the_hole's_images_already_included_eV": 2.07}}], "agreement_of_the_functionals": {"shifts_whose_sign_they_agree_on": 3, "shifts_whose_sign_they_disagree_on": 0, "their_mean_span": "0.04 eV, or 5% of the shifts' mean size"}, "clean_face's_top_atoms'_binding_energies_in_r²SCAN_eV": ["O bonded to H and Si, 0.3 Å deep: 538.52", "O bonded to 2 Si, 1.3 Å deep: 538.13", "O bonded to 2 Si, 1.9 Å deep: 538.04", "O bonded to 2 Si, 2.9 Å deep: 537.98"], "structure": {"about": "In Å, with z along the outward normal. The atoms with lines are numbered, and the rest of the species and the slab's nearest atoms follow.", "cell_ang": [[12.857, 0.0, 0.0], [-2.052, 12.692, 0.0], [0.0, 0.0, 21.0]], "atoms": ["B1 0.00 0.00 0.00", "Cl2 0.48 -1.59 0.55", "O3 -0.54 0.23 -1.20", "Cl 0.16 1.36 1.12", "Si -0.71 -0.46 -2.68", "H -0.44 3.11 -0.36", "O -0.17 0.65 -3.73", "O 0.15 -1.81 -2.78", "O -2.24 -0.86 -2.94", "O 2.90 0.45 -0.83", "H 3.10 -0.49 -0.75", "O 1.81 2.04 -2.60", "O -1.00 3.76 -0.81", "Si 0.65 2.05 -3.72", "O 3.30 -2.89 -1.19", "O -3.56 1.34 -2.76"]}, "run_times": ["the ground state of a slab in VASP, in PBEsol and then r²SCAN and then HSE06, with its answer to a field (114 atoms): 1,297 s on 16 vCPUs (AMD EPYC).", "a core hole of a slab in VASP, in PBEsol and then r²SCAN and then HSE06, 3 runs (114 atoms): 678 to 878 s each on 16 vCPUs (AMD EPYC)."]}